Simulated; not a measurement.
{"formula": "Y2Rh5ZnB2", "space_group": "P4/mbm", "property": "plasma frequency and Fermi velocity", "method": {"name": "r²SCAN", "program": "The DFT code and BoltzTraP2 26.3.1", "known_error": "In our tests on 28 metals, its plasma frequencies missed the measured ones by 13% in the median and were mostly too high, most of all in the magnets Fe and FeSn, at 1.7 and 2.6 times the measured."}, "notes": ["BoltzTraP2 interpolated the bands from 524 irreducible k-points. The sums over the Fermi surface are at 300 K, without spin–orbit coupling. The plasma frequency is Drude's, unscreened. All electrons are taken to have one mean free path λ, which isn't calculated. Correlations that make electrons heavier are left out."], "values": {"plasma_frequency_eV": 3.79, "rms_fermi_velocity_1e5_m_per_s": 4.44, "resistivity_times_mean_free_path_1e-16_ohm_m2": 16.1, "lowest_plasma_frequency_eV": 3.19, "highest_plasma_frequency_eV": 4.77, "resistivity_times_mean_free_path_along_best_axis_1e-16_ohm_m2": 10.1, "resistivity_times_mean_free_path_along_worst_axis_1e-16_ohm_m2": 22.8}, "structure": {"cell": {"a": 9.467, "c": 3.151}, "sites": [["Y", "4g", 0.1762, 0.6762, 0], ["Rh", "2c", 0, 0.5, 0.5], ["Rh", "8j", 0.0693, 0.2203, 0.5], ["Zn", "2a", 0, 0, 0], ["B", "4g", 0.3765, 0.8765, 0]], "relaxed_in": "r²SCAN", "starting_structure": "a calculated one from the Alexandria database"}, "ground_state": {"method": "r²SCAN", "program": "dft", "energy_above_hull_meV_per_atom": 0, "magnetic_order": "none"}, "notes_on_the_results": {"notes": ["The plasma frequency is 3.19 eV in the ab plane and 4.77 along c, with a root mean square of 3.79. On their own k-mesh, these sums have 0.39 states per eV and atom at the Fermi level.", "The resistivity times λ is 22.8 × 10⁻¹⁶ Ω m² in the ab plane and 10.1 along c, with a harmonic mean of 16.1."]}, "run_times": {"this_property": ["r²SCAN single point with band energies, 7 runs (20 atoms, 162 k-points): from 11 s (bands at 42 k-points) to 71 s (bands at 320 k-points) on 16 vCPUs, summing to 3.4 min.", "BoltzTraP2, band interpolation and Boltzmann transport, 4 runs (20 atoms, 11 bands): from 4 s (210 irreducible k-points) to 7 s (90 irreducible k-points) on 4 vCPUs, summing to 23 s.", "Together these used 55 vCPU-minutes."]}}